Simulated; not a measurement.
{"formula": "CaSnSe3", "space_group": "R-3", "property": "phonon spectrum", "method": {"name": "harmonic phonons by finite displacements in r²SCAN+rVV10", "program": "The DFT code for the forces and phonopy 4.13 for the interpolation, with our own scripts for the force constants and sums", "known_error": "In our tests of r²SCAN on insulators without moments, the highest optical frequency at Γ, without any longitudinal shift, was typically 1.3% from the measured one (91 crystals) and the entropy at 298 K 1.2% (62), with nine in ten within about 6 and 4%, but one soft polar mode was 30% too low."}, "notes": ["The force constants are from frozen waves at 4 distinct wavevectors, on a superlattice that is at least 13 Å across.", "The LO–TO splitting is from Born charges and ε∞ found by perturbation theory with r²SCAN.", "The optical frequencies at Γ are without the shift of the longitudinal modes.", "The sums over the modes are given whether or not the crystal survives to each temperature, and leave out anharmonicity and thermal expansion.", "An instability between the calculated wavevectors could be missed, as could a weak one to a uniform strain.", "The Debye temperature is that of a Debye spectrum with the same mean frequency, and can lie far from the usual one, which rests on the sound waves.", "The dispersion's lines are in the reciprocal axes of the conventional cell, and run from Γ up to the wave that doubles the primitive cell. A point with * is interpolated, which is least sure for the lowest branches, and can make a real mode imaginary. At ζ = 0 the longitudinal modes have their shift for that direction.", "Wavevectors q are in the reciprocal axes of the conventional cell.", "The values leave out spin–orbit coupling.", "The remaining notes are on the crystal's structure and ground state.", "The gap in r²SCAN+rVV10 is typically 20 to 30% too narrow, by our tests."], "values": {"has_imaginary_modes": false, "highest_frequency_cm-1": 246, "optical_frequencies_at_gamma_cm-1": [64, 78, 81, 81, 89, 89, 96, 105, 105, 135, 135, 141, 141, 161, 162, 168, 168, 184, 184, 187, 193, 199, 200, 200, 209, 227, 227], "highest_longitudinal_frequency_at_gamma_cm-1": 246, "frequencies_at_zone_boundary_cm-1": {"q = (1/2, 0, 1/2)": [35, 42, 51, 64, 66, 67, 84, 90, 99, 101, 115, 120, 133, 137, 144, 146, 146, 151, 166, 178, 182, 185, 190, 192, 196, 203, 215, 216, 223, 236], "q = (0, 1/2, 1)": [41, 49, 55, 59, 62, 73, 79, 81, 85, 95, 105, 109, 136, 136, 145, 152, 158, 166, 167, 177, 181, 189, 192, 201, 201, 203, 207, 216, 218, 225], "q = (0, 0, 3/2)": [46, 47, 47, 56, 56, 60, 86, 100, 100, 114, 114, 114, 138, 138, 140, 140, 152, 154, 168, 168, 176, 176, 180, 193, 207, 207, 218, 218, 234, 235]}, "dispersion_cm-1": {"(ζ, 0, 0)": {"ζ = 0": [0, 0, 0, 64, 78, 81, 81, 89, 96, 96, 105, 105, 135, 135, 141, 141, 161, 162, 168, 178, 184, 184, 187, 193, 199, 200, 209, 227, 227, 246], "ζ = 3/4*": [35, 37, 50, 61, 63, 74, 82, 85, 96, 106, 113, 119, 133, 134, 138, 146, 156, 163, 165, 171, 179, 183, 189, 197, 203, 205, 213, 218, 223, 233], "ζ = 3/2": [41, 49, 55, 59, 62, 73, 79, 81, 85, 95, 105, 109, 136, 136, 145, 152, 158, 166, 167, 177, 181, 189, 192, 201, 201, 203, 207, 216, 218, 225]}, "(ζ, ζ, 0)": {"ζ = 0": [0, 0, 0, 64, 78, 81, 81, 89, 96, 96, 105, 105, 135, 135, 141, 141, 161, 162, 168, 178, 184, 184, 187, 193, 199, 200, 209, 227, 227, 246], "ζ = 1/3*": [44, 48, 54, 55, 63, 66, 82, 85, 89, 98, 110, 119, 132, 137, 147, 151, 157, 159, 168, 172, 180, 185, 193, 195, 202, 205, 207, 215, 219, 232], "ζ = 1/2": [41, 49, 55, 59, 62, 73, 79, 81, 85, 95, 105, 109, 136, 136, 145, 152, 158, 166, 167, 177, 181, 189, 192, 201, 201, 203, 207, 216, 218, 225]}, "(0, 0, ζ)": {"ζ = 0": [0, 0, 0, 64, 78, 81, 81, 89, 89, 101, 105, 105, 135, 135, 141, 141, 161, 167, 168, 168, 184, 184, 193, 199, 200, 200, 208, 227, 227, 244], "ζ = 3/4*": [28, 28, 44, 62, 71, 71, 72, 91, 91, 111, 112, 112, 132, 132, 146, 146, 151, 167, 167, 170, 179, 179, 180, 195, 205, 205, 222, 222, 222, 242], "ζ = 3/2": [46, 47, 47, 56, 56, 60, 86, 100, 100, 114, 114, 114, 138, 138, 140, 140, 152, 154, 168, 168, 176, 176, 180, 193, 207, 207, 218, 218, 234, 235]}}, "density_of_states": {"bin_width_cm-1": 20, "percent_of_modes": [0, 4, 9, 9, 10, 8, 8, 10, 11, 13, 12, 6, 0]}, "mean_frequency_cm-1": 139, "mean_frequency_by_element_cm-1": {"Ca": 170, "Sn": 125, "Se": 133}, "debye_temperature_of_the_mean_frequency_K": 266, "widest_gap_cm-1": 0, "zero_point_energy_meV_per_atom": 25.8, "vibrational_free_energy_meV_per_atom": {"50 K": 25, "100 K": 20, "200 K": -4, "298 K": -38, "600 K": -188, "1000 K": -447}, "vibrational_entropy_J_per_K_mol_atoms": {"50 K": 5.4, "100 K": 14.9, "200 K": 29.1, "298 K": 38.5, "600 K": 55.5, "1000 K": 68.2}, "isochoric_heat_capacity_J_per_K_mol_atoms": {"50 K": 9.3, "100 K": 17.7, "200 K": 22.7, "298 K": 23.9, "600 K": 24.7, "1000 K": 24.8}, "isochoric_specific_heat_at_298_K_J_per_g_K": 0.302, "mean_on_site_force_constant_N_per_m": {"Ca": 75, "Sn": 136, "Se": 97}, "rms_displacement_along_one_axis_at_298_K_Å": {"Ca": 0.12, "Sn": 0.107, "Se": 0.115}, "rms_displacement_along_one_axis_at_0_K_Å": {"Ca": 0.055, "Sn": 0.04, "Se": 0.046}, "rms_displacement_by_axis_at_298_K_Å": {"Ca": {"c": 0.126, "perpendicular to c": 0.117}, "Sn": {"c": 0.117, "perpendicular to c": 0.102}, "Se": {"c": 0.117, "perpendicular to c": 0.114}}}, "structure": {"cell": {"a": 6.995, "c": 19.361}, "sites": [["Ca", "6c", 0, 0, 0.1437], ["Sn", "6c", 0, 0, 0.3416], ["Se", "18f", 0.0166, 0.3792, 0.9201]], "relaxed_in": "r²SCAN+rVV10", "starting_structure": "a calculated one from the Alexandria database"}, "ground_state": {"method": "r²SCAN+rVV10", "program": "dft", "energy_above_hull_meV_per_atom": 110, "magnetic_order": "none"}, "notes_on_the_results": {"notes": ["The zone's boundary is listed only where a wave doubles the cell. The softest mode there has 68% of its kinetic energy on Se and 24% on Sn. Se moves furthest.", "The spectrum has no gap wider than 6 cm⁻¹."]}, "run_times": {"this_property": ["r²SCAN+rVV10 single point (10 atoms, 128 k-points): 30 s on 4 vCPUs (Intel Xeon).", "r²SCAN+rVV10 single point, 47 runs: from 16 s (10 atoms, 128 k-points) to 65 s (20 atoms, 64 k-points) on 16 vCPUs, summing to 32 min.", "r²SCAN DFPT permittivity and Born charges with their ground state (10 atoms, 98 k-points, further k-points of its own for the field's response): 59 s on 16 vCPUs (Intel Xeon).", "phonopy, phonon spectrum and thermal properties from given force constants (10 atoms): 4 s on 4 vCPUs (AMD EPYC).", "phonopy, phonon density of states from given force constants (10 atoms): 3 s on 4 vCPUs (AMD EPYC).", "phonopy, phonon dispersion from given force constants (10 atoms): 2 s on 4 vCPUs (AMD EPYC).", "Together these used 8.9 vCPU-hours."]}}